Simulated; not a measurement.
{"formula": "Ca2IrZnN", "space_group": "P4/mmm", "property": "orbital make-up of the electronic states", "method": {"name": "r²SCAN, with Löwdin's projections of the states", "program": "our DFT code", "known_error": "In our tests on 61 crystals, our DFT code and VASP agreed within 0.05 eV on a centre and 1 point on a share nine times in ten, but another choice of orbitals often changes a share by 10 to 60% of itself, and typically moves a centre by 0.1 eV, or by 0.3 for an early metal's d and 0.7 for a metal's p."}, "notes": ["Our DFT code projects the states on free atoms' orbitals, made orthogonal by Löwdin's method, and our own script averages over energy, so counts and shares are approximate.", "A shell's centre is the mean energy of the middle 80% of its filled states, over all its element's atoms, and its marks are the means around their 10% and 90% points. Its count includes its share of the bonds, so a formally empty shell has one too.", "What a shell has below the lowest energy that is counted, as in the 2s bands of N, O and F, is left out, so its count can be short.", "In our tests against measurement (in arXiv:1505.05245 and arXiv:2007.11150), r²SCAN put the d states of Zn and Cd 1.6 to 3.2 eV too high.", "Energies are from the Fermi level, and states are counted down to −12 eV, or −17 for Zn 3d. A shell may have gaps between its marks, so its centre is a mean and needn't be a level. Weight in a distant band can pull a mark far out, and the centre too.", "Densities of states are of both spins, and are converged to about 5%, except beside narrow peaks and in dips. Those at the Fermi level are averaged over about 0.1 eV, so beside a steep edge they take in its tail.", "The rest of the states lies in shells that aren't named, such as most elements' outer s, or in no orbital, as between the atoms. Most metals' empty p shells aren't projected on, so their neighbours' counts and shares take in part of that weight.", "The empty d shell of Ca is projected on for the shares, and not for the counts.", "The d shell of Ca is wide enough to take in part of the neighbours' states, so its weight at the Fermi level can be too high.", "These states are calculated without spin–orbit coupling, which would split Ir 5d."], "structure": {"cell": {"a": 4.998, "c": 3.776}, "sites": [["Ca", "2e", 0, 0.5, 0.5], ["Ir", "1a", 0, 0, 0], ["Zn", "1c", 0.5, 0.5, 0], ["N", "1b", 0, 0, 0.5]], "relaxed_in": "r²SCAN", "starting_structure": "a calculated one from the Alexandria database"}, "values": {"filled_shells": {"Ir 5d": {"electrons_per_atom": 7.8, "centre_eV": -3.18, "lower_mark_eV": -6.4, "upper_mark_eV": -1.6}, "Zn 3d": {"electrons_per_atom": 10.0, "centre_eV": -7.48, "lower_mark_eV": -7.5, "upper_mark_eV": -7.4}, "N 2p": {"electrons_per_atom": 4.4, "centre_eV": -5.38, "lower_mark_eV": -7.8, "upper_mark_eV": -2.2}}, "states_at_the_fermi_level_per_eV_per_atom": 0.25, "mean_states_per_eV_per_atom_in_ranges_from_the_fermi_level": {"−1.5 to 0 eV": 0.33, "−0.3 to 0 eV": 0.31, "0 to 0.3 eV": 0.24, "0 to 1.5 eV": 0.48}, "shares_at_the_fermi_level_percent": {"Ca 3d": 38, "Ir 5d": 15, "N 2p": 8, "the rest": 38}, "states_at_the_fermi_level_per_eV_per_atom_of_its_element": {"Ca 3d": 0.23, "Ir 5d": 0.19, "Zn 3d": 0.002, "N 2p": 0.1}}, "ground_state": {"method": "r²SCAN", "program": "our DFT code", "energy_above_hull_meV_per_atom": 100, "magnetic_order": "none"}, "notes_on_the_results": {"notes": ["Within 1.5 eV of the Fermi level the density of states, per eV and atom and averaged over about 0.1 eV, is highest (0.69) at +1.40 eV. Within 1.5 eV of the Fermi level it is lowest (0.24) at +0.10 eV."]}, "run_times": {"this_property": ["Our DFT code, r²SCAN single point with density of states, 2 runs (5 atoms, 490 k-points, 2,873-point k-mesh for the density of states): 18 to 24 s each on 4 vCPUs (AMD EPYC).", "Of these, the runs added for the analysis of the shells (methods run: r²SCAN) used 96 vCPU-seconds.", "Of these, the runs added for the analysis of the Fermi level (methods run: r²SCAN) used 72 vCPU-seconds.", "A calculation may also rest on runs that weren't added for it."]}}